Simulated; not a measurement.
{"material": "amorphous SiO₂/largely crystalline HfO₂ with an oxide layer of 75% Li and 25% Sr", "family": "dipole layers between amorphous silica and largely crystalline hafnia", "design": {"dopant": "Sr", "codopant": "Li", "share": 75}, "added_cations_1e14_per_cm2": {"Li": 5.44, "Sr": 1.81}, "method": "Learned potentials made this structure. NEP89 quenched the two films, and PET-MAD relaxed them, and then, with every mass set to 25 u, melted the middle of the stack at 5000 K, held it at 3200 K for 4.5 ps, cooled it to 1400 K in 9 ps and then to 100 K, and relaxed it. r²SCAN at 500 eV (PAW, Γ point, dipole correction) then relaxed it for up to 12 steps, towards 0.12 eV/Å. Atoms tagged 0 stayed where the potentials put them, and those tagged 2 moved as one body. The undoped stacks' and crystalline oxides' values were calculated beforehand in the DFT code, with the same PAW files. A threshold shift is the vacuum step of a blank, which is the same stack with a layer of HfO₂, less this stack's.", "check_against_measurements": "This method missed its check: for six elements, differences between mean shifts were 0.32 V off, where 0.25 was allowed and predicting no change gives 0.44. That supports a large change's direction, and not its size. The other quantities are unchecked. No measured shift was compared for Li. Measured with Sr alone, in other stacks: the most negative of five caps of unknown dose (Kirsch et al., Applied Physics Letters, 2008), whose shifts were 0.25 to 0.6 V in size (Sivasubramani et al., VLSI Symposium 2007).", "limits": "There is no silicon channel, gate metal or fixed charge, and the layer was put at the interface by hand. The potentials have no explicit long-range electrostatics. PET-MAD's energies favour large dipoles more than r²SCAN's do, so it probably exaggerates differences between layers. The slab's free faces can set its gap. The melt's height is fixed by an assumed volume for each oxide, which the added thickness mostly repeats.", "note": "This is one small glass. Its step scatters from glass to glass by 0.6 to 1.2 V, depending on the layer, so only the mean of many is a prediction. A state's shares are as the DFT code divides it among the atoms, and another division would give other shares.", "zero_of_the_shifts": "The blank only adds HfO₂ to HfO₂, which should shift nothing, yet its vacuum step lies 0.26 ± 0.05 V from that of the stack with no layer, for an unknown cause. So the zero of these shifts is unsure by about that much, and those from the blank were mostly more negative than the measured ones.", "threshold_shift_of_all_cells_V": {"mean": -1.035, "standard_error": 0.076, "cells": 128, "mean_from_the_stack_with_no_layer": -0.77}, "r2SCAN": {"vacuum_step_hafnia_less_silica_eV": -0.502, "slab_gap_eV": 4.587, "highest_filled_state_shares": {"O": 0.95, "Si": 0.0, "Hf": 0.05, "Li": 0.0, "Sr": 0.0}, "lowest_empty_state_shares": {"O": 0.6, "Si": 0.09, "Hf": 0.12, "Li": 0.11, "Sr": 0.08}, "threshold_shift_V": -1.274, "largest_force_left_eV_per_angstrom": 0.317, "dopants": {"Li": {"effective_coordination_number": 2.85, "oxygen_bond_angstrom": 1.916, "share_of_its_oxygens_on_Si": 0.8, "share_of_its_oxygens_on_Hf": 0.53}, "Sr": {"effective_coordination_number": 4.44, "oxygen_bond_angstrom": 2.55, "share_of_its_oxygens_on_Si": 0.56, "share_of_its_oxygens_on_Hf": 0.67}}, "Si_O_Si_bridges": 41, "oxygens_on_one_Si": 15, "O_O_bonds": 0}, "structure_from_the_learned_potentials": {"cell_angstrom": [10.5, 10.5, 28.0], "elements": "O O Si O Si Si Si O O O O Si O O O O O O O Si O Si O Si O Si Si O O Si O Si O O O O O Si O O Si O Si Si O O Si O O O O Si Si O O O Si O Si O O O O O O O O Si O Si Si O O O O O Hf O O Hf Hf Hf O O Hf O O O O O Hf O O Hf Hf Hf Hf O O O O O Hf O Hf O O O Hf O O O O O O O Hf Hf Hf Hf Hf O Hf Hf O O O O O O Hf O O Hf O O O Hf O O Hf O O O Li Li Sr O Li O Li Li Li Sr O O O", "tags": "1010111001001001011010101001001001000011101110100000010011100111011000101121211111112112222112121211112112212112222211111121211111112111122111111111111111111", "positions_angstrom": [[3.58, 1.506, 9.966], [4.858, 1.587, 7.507], [4.863, 6.759, 9.416], [4.294, 5.002, 6.585], [0.28, 6.888, 11.337], [6.507, 3.692, 11.795], [3.578, 2.403, 11.437], [9.667, 4.363, 5.99], [8.791, 8.791, 8.133], [5.053, 3.051, 11.695], [9.619, 6.216, 7.653], [8.195, 3.984, 6.61], [3.984, 5.673, 10.206], [8.882, 0.385, 5.038], [7.023, 5.058, 6.254], [0.863, 8.058, 12.242], [2.601, 3.229, 5.774], [7.245, 3.181, 13.129], [9.805, 2.94, 10.301], [2.325, 1.642, 5.874], [3.056, 6.024, 12.637], [7.65, 1.052, 5.884], [0.615, 0.604, 11.112], [9.894, 7.629, 8.389], [2.62, 3.684, 11.278], [5.708, 5.776, 6.842], [1.197, 8.036, 6.114], [5.4, 8.223, 13.048], [0.794, 8.129, 7.711], [0.125, 5.529, 6.559], [5.42, 7.932, 10.395], [8.999, 10.402, 8.139], [2.305, 1.253, 7.478], [3.123, 1.313, 12.485], [0.942, 1.291, 5.132], [7.701, 0.554, 7.436], [5.988, 5.991, 8.43], [3.509, 1.893, 8.384], [6.475, 10.194, 11.662], [6.709, 5.328, 11.928], [2.77, 5.307, 11.269], [0.524, 9.231, 5.261], [6.209, 8.61, 11.685], [5.078, 9.154, 14.525], [7.63, 7.744, 11.576], [8.339, 3.732, 8.207], [9.452, 2.681, 15.57], [3.242, 3.494, 8.394], [4.696, 9.592, 6.95], [5.389, 7.23, 6.18], [7.774, 2.646, 5.831], [4.857, 0.524, 6.249], [4.173, 8.086, 6.858], [8.504, 5.393, 10.141], [3.883, 7.493, 8.352], [3.593, 0.827, 5.266], [8.547, 3.82, 9.769], [4.333, 0.047, 15.207], [8.05, 6.193, 11.491], [1.544, 5.079, 7.219], [6.196, 0.616, 5.351], [8.69, 1.158, 12.001], [7.23, 3.121, 10.451], [10.076, 7.608, 10.015], [0.556, 6.672, 5.493], [8.989, 0.515, 9.618], [9.52, 6.184, 12.263], [10.387, 0.167, 5.618], [2.803, 8.039, 5.997], [2.924, 4.26, 6.989], [9.776, 1.376, 10.836], [10.269, 0.291, 7.229], [5.131, 2.652, 19.705], [8.538, 0.797, 20.131], [6.15, 4.372, 21.138], [3.143, 7.922, 18.398], [1.875, 6.119, 22.115], [5.066, 6.144, 19.723], [8.28, 3.808, 16.055], [1.435, 5.941, 18.403], [6.582, 6.752, 16.583], [1.904, 2.499, 18.26], [0.042, 3.499, 14.777], [8.576, 7.682, 20.148], [9.56, 0.87, 21.893], [7.786, 2.665, 18.636], [5.293, 3.385, 16.704], [6.148, 0.872, 21.145], [8.346, 2.62, 22.239], [3.204, 7.87, 22.076], [7.038, 6.125, 20.52], [6.651, 9.827, 14.379], [9.953, 9.729, 17.655], [1.875, 9.616, 22.118], [4.126, 7.899, 20.233], [7.038, 2.621, 20.52], [8.613, 0.748, 18.091], [8.344, 6.114, 22.235], [7.467, 6.017, 18.302], [6.85, 0.708, 17.085], [2.027, 9.387, 16.521], [3.094, 4.415, 18.315], [9.562, 4.37, 21.88], [3.643, 1.066, 18.172], [6.342, 3.846, 14.974], [3.2, 0.868, 22.066], [0.123, 2.612, 21.176], [4.651, 6.144, 16.732], [7.038, 9.622, 20.523], [8.595, 4.515, 20.116], [0.537, 4.084, 18.643], [8.344, 9.616, 22.246], [0.122, 6.118, 21.179], [0.122, 9.616, 21.188], [6.148, 7.872, 21.147], [0.835, 4.365, 22.952], [4.137, 4.386, 20.223], [4.176, 0.879, 20.223], [7.357, 0.964, 13.55], [9.029, 4.228, 18.127], [3.559, 4.478, 16.23], [5.993, 1.877, 14.751], [9.56, 7.87, 21.888], [9.126, 7.917, 18.152], [3.202, 4.372, 22.064], [2.539, 6.079, 20.223], [2.586, 2.656, 16.297], [2.619, 9.667, 20.237], [1.292, 5.802, 10.724], [7.05, 5.798, 14.969], [5.074, 1.331, 16.613], [5.096, 9.622, 19.706], [0.835, 0.87, 22.962], [1.472, 9.561, 18.403], [9.96, 6.0, 17.453], [0.931, 0.934, 18.832], [0.59, 7.766, 18.845], [1.874, 2.617, 22.113], [0.834, 7.865, 22.96], [7.645, 9.394, 18.616], [3.338, 7.803, 16.39], [8.834, 1.349, 14.859], [8.226, 7.892, 16.344], [2.666, 2.632, 20.223], [2.502, 7.686, 13.06], [10.39, 9.428, 11.481], [9.7, 5.813, 14.915], [2.088, 6.11, 16.415], [7.188, 9.515, 16.161], [4.562, 4.555, 14.482], [2.362, 0.284, 11.059], [7.208, 0.87, 10.459], [4.672, 6.263, 13.433], [2.083, 0.846, 14.629], [5.444, 8.418, 16.043], [3.53, 8.346, 14.456], [9.884, 2.24, 17.109]]}, "structure_after_r2SCAN": {"cell_angstrom": [10.5, 10.5, 28.0], "elements": "O O Si O Si Si Si O O O O Si O O O O O O O Si O Si O Si O Si Si O O Si O Si O O O O O Si O O Si O Si Si O O Si O O O O Si Si O O O Si O Si O O O O O O O O Si O Si Si O O O O O Hf O O Hf Hf Hf O O Hf O O O O O Hf O O Hf Hf Hf Hf O O O O O Hf O Hf O O O Hf O O O O O O O Hf Hf Hf Hf Hf O Hf Hf O O O O O O Hf O O Hf O O O Hf O O Hf O O O Li Li Sr O Li O Li Li Li Sr O O O", "tags": "1010111001001001011010101001001001000011101110100000010011100111011000101121211111112112222112121211112112212112222211111121211111112111122111111111111111111", "positions_angstrom": [[3.691, 1.43, 9.92], [4.858, 1.587, 7.507], [4.87, 6.744, 9.404], [4.294, 5.002, 6.585], [0.394, 6.834, 11.303], [6.655, 3.366, 11.891], [3.675, 2.318, 11.376], [9.667, 4.363, 5.99], [8.791, 8.791, 8.133], [5.11, 3.034, 11.66], [9.619, 6.216, 7.653], [8.195, 3.984, 6.61], [4.024, 5.686, 10.264], [8.882, 0.385, 5.038], [7.023, 5.058, 6.254], [1.097, 7.971, 12.171], [2.601, 3.229, 5.774], [7.27, 2.546, 13.129], [9.883, 2.817, 10.309], [2.325, 1.642, 5.874], [2.98, 5.63, 12.704], [7.65, 1.052, 5.884], [0.822, 0.496, 10.884], [9.894, 7.629, 8.389], [2.658, 3.532, 11.124], [5.708, 5.776, 6.842], [1.197, 8.036, 6.114], [5.262, 8.079, 12.883], [0.794, 8.129, 7.711], [0.125, 5.529, 6.559], [5.519, 7.928, 10.291], [8.999, 10.402, 8.139], [2.305, 1.253, 7.478], [3.272, 1.195, 12.409], [0.942, 1.291, 5.132], [7.701, 0.554, 7.436], [5.988, 5.991, 8.43], [3.509, 1.893, 8.384], [6.698, 9.954, 11.693], [7.04, 4.933, 12.211], [2.783, 5.151, 11.223], [0.524, 9.231, 5.261], [6.269, 8.395, 11.669], [5.326, 8.44, 14.574], [7.603, 7.428, 11.662], [8.339, 3.732, 8.207], [9.776, 1.76, 15.642], [3.242, 3.494, 8.394], [4.696, 9.592, 6.95], [5.389, 7.23, 6.18], [7.774, 2.646, 5.831], [4.857, 0.524, 6.249], [4.173, 8.086, 6.858], [8.56, 5.219, 10.211], [3.883, 7.493, 8.352], [3.593, 0.827, 5.266], [8.601, 3.666, 9.775], [4.562, -0.71, 15.208], [8.196, 5.944, 11.619], [1.544, 5.079, 7.219], [6.196, 0.616, 5.351], [9.026, 0.805, 12.061], [7.335, 2.886, 10.48], [10.099, 7.539, 10.014], [0.556, 6.672, 5.493], [9.01, 0.495, 9.609], [9.704, 6.084, 12.279], [10.387, 0.167, 5.618], [2.803, 8.039, 5.997], [2.924, 4.26, 6.989], [9.935, 1.231, 10.802], [10.269, 0.291, 7.229], [5.579, 1.717, 19.884], [8.965, -0.148, 20.286], [6.588, 3.434, 21.301], [3.544, 6.963, 18.623], [2.313, 5.181, 22.278], [5.499, 5.198, 19.918], [8.683, 2.942, 16.105], [1.858, 5.026, 18.602], [6.996, 6.06, 16.743], [2.442, 1.556, 18.436], [0.454, 2.498, 14.86], [9.006, 6.803, 20.333], [9.998, -0.068, 22.056], [8.208, 1.718, 18.792], [5.719, 2.526, 16.833], [6.586, -0.066, 21.308], [8.784, 1.682, 22.402], [3.642, 6.932, 22.239], [7.476, 5.186, 20.683], [6.943, 9.063, 14.299], [10.36, 8.81, 17.899], [2.313, 8.678, 22.282], [4.568, 6.954, 20.416], [7.476, 1.683, 20.683], [8.955, -0.209, 18.221], [8.782, 5.176, 22.398], [7.858, 5.324, 18.471], [7.236, -0.21, 17.122], [2.449, 8.44, 16.762], [3.557, 3.512, 18.529], [10.0, 3.432, 22.043], [4.137, 0.187, 18.309], [6.663, 3.106, 15.104], [3.638, -0.07, 22.229], [0.561, 1.674, 21.34], [5.131, 5.332, 16.959], [7.476, 8.684, 20.686], [9.047, 3.596, 20.232], [0.99, 3.103, 18.754], [8.781, 8.678, 22.409], [0.56, 5.18, 21.342], [0.56, 8.678, 21.351], [6.585, 6.934, 21.31], [1.273, 3.427, 23.116], [4.592, 3.446, 20.421], [4.63, -0.064, 20.4], [7.6, 0.294, 13.53], [9.516, 3.226, 18.249], [4.006, 3.677, 16.5], [6.35, 1.108, 14.854], [9.998, 6.932, 22.052], [9.522, 6.975, 18.326], [3.64, 3.434, 22.228], [2.967, 5.134, 20.403], [3.039, 1.858, 16.458], [3.051, 8.757, 20.405], [1.364, 5.731, 10.638], [7.458, 4.997, 15.196], [5.459, 0.46, 16.669], [5.527, 8.681, 19.876], [1.273, -0.068, 23.125], [1.859, 8.624, 18.61], [10.358, 5.038, 17.619], [1.393, 0.041, 18.939], [0.974, 6.81, 19.036], [2.312, 1.679, 22.276], [1.272, 6.926, 23.123], [8.008, 8.463, 18.754], [3.775, 6.951, 16.604], [9.137, 0.501, 14.842], [8.736, 7.066, 16.432], [3.124, 1.688, 20.402], [2.773, 7.407, 13.085], [10.6, 9.445, 11.649], [10.021, 5.01, 15.1], [2.528, 5.23, 16.636], [7.707, 8.706, 15.984], [4.862, 3.829, 14.66], [2.561, 0.123, 10.961], [7.301, 0.723, 10.494], [4.454, 5.552, 13.75], [2.297, 0.742, 14.504], [5.864, 7.703, 16.111], [3.984, 7.299, 14.636], [10.183, 1.278, 17.172]]}, "run_times": ["melt and quench of 2 cells with the learned potential PET-MAD, 64 runs (157 atoms): 3,216 to 5,076 s each on 4 vCPUs (AMD EPYC).", "r²SCAN relaxation, 128 runs (157 atoms): 80 to 782 s each on 16 vCPUs (AMD EPYC, Intel Xeon).", "HSE06 single point, 4 runs (157 atoms): 375 to 654 s each on 16 vCPUs (AMD EPYC)."]}